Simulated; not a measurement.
{"material": "amorphous SiO₂/largely crystalline HfO₂ with an oxide layer of 50% Cs and 50% Gd", "family": "dipole layers between amorphous silica and largely crystalline hafnia", "design": {"dopant": "Gd", "codopant": "Cs", "share": 50}, "added_cations_1e14_per_cm2": {"Cs": 3.63, "Gd": 3.63}, "method": "Learned potentials made this structure. NEP89 quenched the two films, and PET-MAD relaxed them, and then, with every mass set to 25 u, melted the middle of the stack at 5000 K, held it at 3200 K for 4.5 ps, cooled it to 1400 K in 9 ps and then to 100 K, and relaxed it. r²SCAN in VASP at 420 eV (PAW, Γ point, dipole correction) then relaxed it for up to 12 steps, towards 0.12 eV/Å. Atoms tagged 0 stayed where the potentials put them, and those tagged 2 moved as one body. A threshold shift is the vacuum step of a blank, which is the same stack with a layer of HfO₂, less this stack's. The learned potential is poor for open 4f shells, so it melted Y in place of Gd, and only the DFT relaxation tells the two apart. There Gd is trivalent, with its 4f electrons held in the core, so their levels are left out of the gap. Our DFT code has no PAW file of Eu, Gd or Yb with 4f in the core, so VASP calculated these cells. The undoped ones are our DFT code's.", "check_against_measurements": "This method missed its check: for six elements, differences between mean shifts were 0.32 V off, where 0.25 was allowed and predicting no change gives 0.44. That supports a large change's direction, and not its size. The other quantities are unchecked. No measured shift was compared for Cs. Measured with Gd alone, in other stacks: about −0.35 V from a cap of unknown dose, though +0.11 V without the gate's silicon overlayer (Caraveo-Frescas et al., Applied Physics Letters, 2012).", "limits": "There is no silicon channel, gate metal or fixed charge, and the layer was put at the interface by hand. The potentials have no explicit long-range electrostatics. PET-MAD's energies favour large dipoles more than r²SCAN's do, so it probably exaggerates differences between layers. The slab's free faces can set its gap. The melt's height is fixed by an assumed volume for each oxide, which the added thickness mostly repeats.", "note": "This is one small glass. Its step scatters from glass to glass by 0.6 to 1.2 V, depending on the layer, so only the mean of many is a prediction. A state's shares are of its weight inside VASP's PAW spheres, and another division would give other shares.", "zero_of_the_shifts": "The blank only adds HfO₂ to HfO₂, which should shift nothing, yet its vacuum step lies 0.26 ± 0.05 V from that of the stack with no layer, for an unknown cause. So the zero of these shifts is unsure by about that much, and those from the blank were mostly more negative than the measured ones.", "threshold_shift_of_all_cells_V": {"mean": -1.103, "standard_error": 0.09, "cells": 126, "mean_from_the_stack_with_no_layer": -0.842}, "r2SCAN": {"vacuum_step_hafnia_less_silica_eV": 0.121, "slab_gap_eV": 3.627, "highest_filled_state_shares": {"Si": 0.0, "O": 0.95, "Hf": 0.05, "Gd": 0.0, "Cs": 0.0}, "lowest_empty_state_shares": {"Si": 0.18, "O": 0.44, "Hf": 0.08, "Gd": 0.18, "Cs": 0.11}, "threshold_shift_V": -1.916, "largest_force_left_eV_per_angstrom": 0.131, "dopants": {"Cs": {"effective_coordination_number": 4.69, "oxygen_bond_angstrom": 3.089, "share_of_its_oxygens_on_Si": 0.42, "share_of_its_oxygens_on_Hf": 0.53}, "Gd": {"effective_coordination_number": 4.49, "oxygen_bond_angstrom": 2.249, "share_of_its_oxygens_on_Si": 0.27, "share_of_its_oxygens_on_Hf": 0.67}}, "Si_O_Si_bridges": 46, "oxygens_on_one_Si": 4, "O_O_bonds": 0}, "structure_from_the_learned_potentials": {"cell_angstrom": [10.5, 10.5, 30.0], "elements": "Si O O Si O O Si O O O O O O O O O O O Si Si O Si O O O O Si Si O O Si O O Si Si O Si O Si Si O O O O Si Si O O O O O O O Si Si O O O Si Si Si O O Si O O O Si O O O Si O O O O Hf O O O O Hf O O O O Hf O O O O O O Hf O Hf O O Hf O O O O Hf Hf Hf Hf Hf O Hf Hf Hf Hf O Hf Hf Hf O Hf O O O O Hf O Hf O O O O O O O O O O Hf O O Hf O Hf O O O O Gd O O O Gd O O Cs Cs Cs O Cs Gd Gd", "tags": "0010011010001101100100001001101110110010011110000110110111001001011101011112112111121122221212222122122211212111212211221112211122121222112221121111111111111111", "positions_angstrom": [[9.808, 4.388, 6.104], [6.827, 3.411, 7.898], [0.485, 9.133, 10.428], [0.954, 9.727, 6.552], [6.502, 7.398, 5.556], [4.888, 6.928, 10.036], [2.925, 4.447, 9.166], [2.878, 5.903, 8.46], [8.656, 7.895, 9.828], [0.759, 0.532, 5.566], [5.803, 4.938, 6.108], [9.678, 7.114, 7.56], [8.864, 9.452, 11.995], [4.34, 1.19, 11.792], [9.866, 4.404, 7.719], [2.811, 8.237, 9.211], [9.75, 2.51, 12.774], [4.779, 7.23, 7.393], [6.358, 0.833, 6.54], [7.21, 9.596, 12.397], [8.28, 4.0, 5.71], [10.03, 7.358, 5.996], [0.396, 3.266, 5.612], [7.738, 0.859, 7.438], [6.427, 4.547, 10.118], [0.888, 8.255, 5.87], [6.811, 3.658, 6.302], [9.367, 9.248, 10.417], [2.865, 9.656, 11.319], [4.859, 0.7, 7.256], [0.12, 4.224, 9.096], [6.106, 5.903, 12.251], [6.098, 3.15, 12.27], [3.263, 0.778, 7.69], [5.835, 3.42, 9.132], [2.735, 4.788, 10.79], [3.914, 7.117, 8.736], [10.159, 9.804, 7.574], [5.847, 1.722, 11.475], [6.037, 6.415, 6.751], [4.265, 3.652, 8.717], [1.722, 7.173, 11.499], [5.943, 2.001, 9.892], [1.598, 3.612, 8.799], [5.355, 7.239, 11.59], [0.844, 1.93, 6.417], [7.196, 6.24, 7.91], [6.655, 10.052, 5.559], [10.175, 5.834, 5.43], [1.751, 1.508, 11.628], [0.416, 5.684, 9.793], [2.39, 1.992, 6.98], [4.215, 7.574, 12.625], [2.968, 0.76, 10.942], [7.415, 8.677, 5.953], [6.732, 9.475, 13.901], [9.831, 3.416, 10.255], [3.178, 0.908, 9.328], [9.21, 0.554, 8.086], [8.287, 7.394, 8.328], [9.732, 3.778, 11.863], [6.299, 2.237, 5.695], [8.869, 8.301, 5.309], [1.989, 8.511, 10.58], [10.222, 1.77, 7.616], [8.338, 4.628, 12.054], [6.909, 0.609, 11.866], [6.773, 4.549, 11.69], [7.6, 8.695, 7.595], [8.99, 0.138, 9.648], [2.43, 9.941, 7.22], [1.359, 5.645, 11.116], [8.41, 10.035, 17.948], [5.571, 1.93, 17.183], [9.67, 5.051, 21.038], [6.264, 9.079, 24.68], [8.258, 3.467, 20.78], [0.785, 9.208, 19.569], [2.766, 9.081, 24.682], [10.199, 2.652, 20.576], [0.929, 6.515, 19.903], [1.676, 8.086, 20.884], [2.328, 2.396, 16.762], [4.51, 6.676, 22.678], [7.97, 4.718, 19.102], [8.37, 3.123, 16.758], [4.509, 2.678, 24.254], [9.762, 6.64, 24.639], [1.012, 9.4, 22.869], [2.762, 3.827, 24.691], [7.609, 2.039, 19.499], [6.26, 1.385, 24.625], [0.296, 4.488, 18.419], [2.763, 0.016, 23.148], [1.004, 1.43, 22.669], [6.264, 0.016, 23.152], [4.508, 1.425, 22.668], [9.782, 7.234, 17.44], [9.764, 0.02, 23.155], [9.764, 9.083, 24.686], [6.287, 4.078, 21.163], [4.513, 9.398, 22.863], [8.013, 1.429, 22.672], [4.514, 7.932, 24.258], [0.789, 0.892, 20.228], [7.824, 9.768, 19.864], [1.01, 2.678, 24.259], [4.469, 3.4, 20.773], [6.257, 3.827, 24.682], [9.462, 6.223, 19.141], [6.946, 3.135, 18.038], [3.744, 2.134, 18.128], [8.015, 7.932, 24.259], [6.23, 10.209, 21.081], [6.26, 5.267, 23.158], [2.761, 5.267, 23.164], [1.036, 4.217, 20.255], [0.529, 1.43, 15.161], [1.013, 7.934, 24.264], [9.76, 1.388, 24.629], [5.931, 9.34, 18.778], [2.513, 10.42, 21.035], [1.138, 9.253, 16.557], [9.762, 5.27, 23.165], [8.016, 6.678, 22.677], [10.214, 9.177, 17.896], [9.548, 0.034, 20.952], [3.616, 0.084, 18.035], [8.013, 4.152, 22.872], [8.016, 9.401, 22.866], [2.887, 4.754, 21.045], [2.763, 6.639, 24.635], [4.017, 0.587, 15.282], [2.758, 1.385, 24.62], [1.012, 4.154, 22.877], [6.266, 6.636, 24.629], [2.102, 0.381, 15.918], [8.641, 7.951, 19.795], [4.508, 4.149, 22.866], [8.01, 2.681, 24.259], [9.76, 3.829, 24.691], [4.465, 9.978, 20.04], [2.185, 2.576, 19.68], [1.008, 6.681, 22.681], [0.481, 4.861, 12.249], [6.443, 8.476, 11.478], [0.364, 0.713, 13.125], [4.569, 1.556, 19.995], [0.336, 0.875, 18.259], [4.721, 8.46, 15.713], [4.199, 9.389, 13.873], [3.483, 8.146, 20.238], [1.97, 9.956, 14.04], [3.497, 6.588, 17.884], [3.356, 3.342, 13.874], [7.174, 6.864, 15.307], [4.783, 3.87, 18.804], [1.04, 7.14, 14.704], [5.497, 10.164, 16.782], [10.474, 2.656, 17.088]]}, "structure_after_r2SCAN": {"cell_angstrom": [10.5, 10.5, 30.0], "elements": "Si O O Si O O Si O O O O O O O O O O O Si Si O Si O O O O Si Si O O Si O O Si Si O Si O Si Si O O O O Si Si O O O O O O O Si Si O O O Si Si Si O O Si O O O Si O O O Si O O O O Hf O O O O Hf O O O O Hf O O O O O O Hf O Hf O O Hf O O O O Hf Hf Hf Hf Hf O Hf Hf Hf Hf O Hf Hf Hf O Hf O O O O Hf O Hf O O O O O O O O O O Hf O O Hf O Hf O O O O Gd O O O Gd O O Cs Cs Cs O Cs Gd Gd", "tags": "0010011010001101100100001001101110110010011110000110110111001001011101011112112111121122221212222122122211212111212211221112211122121222112221121111111111111111", "positions_angstrom": [[9.808, 4.388, 6.104], [6.827, 3.411, 7.898], [0.476, 9.124, 10.411], [0.954, 9.727, 6.552], [6.502, 7.398, 5.556], [4.9, 6.906, 10.018], [2.922, 4.446, 9.168], [2.878, 5.903, 8.46], [8.65, 7.881, 9.824], [0.759, 0.532, 5.566], [5.803, 4.938, 6.108], [9.678, 7.114, 7.56], [8.848, 9.42, 11.981], [4.336, 1.181, 11.761], [9.866, 4.404, 7.719], [2.812, 8.234, 9.219], [9.694, 2.477, 12.748], [4.779, 7.23, 7.393], [6.358, 0.833, 6.54], [7.197, 9.56, 12.402], [8.28, 4.0, 5.71], [10.03, 7.358, 5.996], [0.396, 3.266, 5.612], [7.738, 0.859, 7.438], [6.426, 4.536, 10.11], [0.888, 8.255, 5.87], [6.811, 3.658, 6.302], [9.36, 9.233, 10.415], [2.842, 9.656, 11.319], [4.859, 0.7, 7.256], [0.116, 4.215, 9.1], [6.096, 5.872, 12.242], [6.121, 3.117, 12.245], [3.263, 0.778, 7.69], [5.834, 3.41, 9.135], [2.732, 4.785, 10.784], [3.914, 7.117, 8.736], [10.159, 9.804, 7.574], [5.851, 1.694, 11.457], [6.037, 6.415, 6.751], [4.265, 3.652, 8.717], [1.699, 7.164, 11.496], [5.95, 1.983, 9.872], [1.597, 3.611, 8.788], [5.335, 7.198, 11.589], [0.844, 1.93, 6.417], [7.196, 6.24, 7.91], [6.655, 10.052, 5.559], [10.175, 5.834, 5.43], [1.734, 1.512, 11.609], [0.413, 5.672, 9.794], [2.39, 1.992, 6.98], [4.162, 7.51, 12.584], [2.954, 0.76, 10.939], [7.415, 8.677, 5.953], [6.774, 9.456, 13.917], [9.822, 3.395, 10.238], [3.174, 0.897, 9.32], [9.21, 0.554, 8.086], [8.287, 7.394, 8.328], [9.721, 3.752, 11.854], [6.299, 2.237, 5.695], [8.869, 8.301, 5.309], [1.978, 8.499, 10.588], [10.222, 1.77, 7.616], [8.345, 4.634, 12.018], [6.889, 0.557, 11.834], [6.778, 4.529, 11.683], [7.6, 8.695, 7.595], [8.981, 0.121, 9.637], [2.43, 9.941, 7.22], [1.349, 5.632, 11.129], [8.193, 10.184, 17.795], [5.463, 2.056, 17.04], [9.528, 5.21, 20.855], [6.124, 9.292, 24.488], [8.135, 3.606, 20.639], [0.636, 9.388, 19.442], [2.626, 9.294, 24.49], [10.064, 2.82, 20.386], [0.787, 6.665, 19.732], [1.491, 8.233, 20.722], [2.24, 2.475, 16.617], [4.37, 6.889, 22.485], [7.822, 4.859, 18.949], [8.216, 3.279, 16.598], [4.369, 2.891, 24.062], [9.622, 6.853, 24.446], [0.872, 9.614, 22.676], [2.622, 4.04, 24.499], [7.488, 2.176, 19.357], [6.12, 1.598, 24.432], [0.128, 4.663, 18.256], [2.623, 0.229, 22.956], [0.864, 1.643, 22.477], [6.124, 0.229, 22.96], [4.368, 1.638, 22.476], [9.581, 7.358, 17.264], [9.624, 0.233, 22.962], [9.624, 9.296, 24.494], [6.152, 4.212, 20.996], [4.373, 9.612, 22.67], [7.873, 1.642, 22.48], [4.374, 8.145, 24.066], [0.655, 1.061, 20.06], [7.674, 9.944, 19.742], [0.87, 2.891, 24.066], [4.345, 3.534, 20.647], [6.117, 4.04, 24.489], [9.334, 6.342, 18.971], [6.819, 3.27, 17.91], [3.65, 2.258, 17.992], [7.875, 8.145, 24.067], [6.086, 10.406, 20.918], [6.12, 5.48, 22.965], [2.621, 5.48, 22.972], [0.905, 4.372, 20.078], [0.475, 1.432, 15.089], [0.873, 8.147, 24.071], [9.62, 1.601, 24.437], [5.769, 9.422, 18.697], [2.385, 10.641, 20.866], [0.987, 9.329, 16.536], [9.622, 5.483, 22.973], [7.876, 6.891, 22.484], [10.006, 9.296, 17.816], [9.399, 0.221, 20.778], [3.491, 0.216, 17.897], [7.873, 4.365, 22.679], [7.876, 9.614, 22.674], [2.754, 4.884, 20.863], [2.623, 6.852, 24.443], [3.938, 0.629, 15.2], [2.618, 1.598, 24.427], [0.872, 4.367, 22.684], [6.126, 6.85, 24.437], [2.042, 0.407, 15.916], [8.597, 8.162, 19.585], [4.368, 4.362, 22.674], [7.87, 2.894, 24.066], [9.62, 4.042, 24.499], [4.305, 10.138, 19.913], [2.005, 2.723, 19.456], [0.868, 6.894, 22.489], [0.475, 4.822, 12.241], [6.418, 8.442, 11.49], [0.3, 0.633, 13.103], [4.419, 1.7, 19.843], [0.155, 0.964, 18.104], [4.657, 8.495, 15.684], [4.105, 9.379, 13.836], [3.308, 8.33, 20.144], [1.902, 9.898, 14.062], [3.816, 6.731, 17.968], [3.364, 3.311, 13.909], [7.125, 6.809, 15.312], [4.688, 3.979, 18.659], [1.059, 7.036, 14.982], [5.544, 10.265, 16.674], [10.346, 2.765, 16.96]]}, "run_times": ["melt and quench of 2 cells with the learned potential PET-MAD, 64 runs (160 atoms): 2,176 to 5,678 s each on 4 vCPUs (AMD EPYC, Intel Xeon).", "r²SCAN relaxation in VASP, 126 runs (160 atoms): 1,190 to 7,216 s each on 16 vCPUs (AMD EPYC, Intel Xeon).", "HSE06 single point in VASP, 4 runs (160 atoms): 1,273 to 1,780 s each on 16 vCPUs (AMD EPYC, Intel Xeon)."]}